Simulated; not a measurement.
{"formula": "Y2Rh5P2", "space_group": "P4/mmm", "property": "plasma frequency and Fermi velocity", "method": {"name": "r²SCAN", "program": "The DFT code and BoltzTraP2 26.3.1", "known_error": "In our tests on 28 metals, its plasma frequencies missed the measured ones by 13% in the median and were mostly too high, most of all in the magnets Fe and FeSn, at 1.7 and 2.6 times the measured."}, "notes": ["BoltzTraP2 interpolated the bands from 147 irreducible k-points. The sums over the Fermi surface are at 300 K, without spin–orbit coupling. The plasma frequency is Drude's, unscreened. All electrons are taken to have one mean free path λ, which isn't calculated. Correlations that make electrons heavier are left out."], "structure": {"cell": {"a": 4.075, "c": 8.69}, "sites": [["Y", "1a", 0, 0, 0], ["Y", "1b", 0, 0, 0.5], ["Rh", "1c", 0.5, 0.5, 0], ["Rh", "4i", 0, 0.5, 0.2423], ["P", "2h", 0.5, 0.5, 0.3592]], "relaxed_in": "r²SCAN", "starting_structure": "a calculated one from the Alexandria database"}, "values": {"plasma_frequency_eV": 3.41, "rms_fermi_velocity_1e5_m_per_s": 4.56, "resistivity_times_mean_free_path_1e-16_ohm_m2": 20.9, "lowest_plasma_frequency_eV": 3.37, "highest_plasma_frequency_eV": 3.48, "resistivity_times_mean_free_path_along_best_axis_1e-16_ohm_m2": 20.4, "resistivity_times_mean_free_path_along_worst_axis_1e-16_ohm_m2": 21.9}, "ground_state": {"method": "r²SCAN", "program": "dft", "energy_above_hull_meV_per_atom": 12, "magnetic_order": "none"}, "notes_on_the_results": {"notes": ["The plasma frequency is 3.37 eV in the ab plane and 3.48 along c, with a root mean square of 3.41. On their own k-mesh, these sums have 0.34 states per eV and atom at the Fermi level.", "The resistivity times λ is 20.4 × 10⁻¹⁶ Ω m² in the ab plane and 21.9 along c, with a harmonic mean of 20.9."]}, "run_times": {"this_property": ["r²SCAN single point with band energies, 2 runs (9 atoms, 294 k-points): 14 s (bands at 65 k-points) and 27 s (bands at 147 k-points) on 4 vCPUs (AMD EPYC).", "r²SCAN single point with band energies (9 atoms, 294 k-points, bands at 320 k-points): 12 s on 16 vCPUs (AMD EPYC).", "BoltzTraP2, band interpolation and Boltzmann transport, 2 runs (9 atoms, 6 bands): 5 s (65 irreducible k-points) and 5 s (147 irreducible k-points) on 4 vCPUs (AMD EPYC).", "Together these used 6.6 vCPU-minutes."]}}